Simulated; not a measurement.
{"material": "amorphous Ta₇₂Sr₂₈ oxide", "family": "amorphous high-κ oxides", "design": {"base": "Ta", "second": "Sr", "second_percent": 28, "third": null, "third_percent": 0, "fourth": null, "fourth_percent": 0, "nitrogen": 0}, "nominal_atomic_percent": {"O": 67.53, "Sr": 9.09, "Ta": 23.38}, "method": "One cell of this glass, which learned potentials quenched from the melt and DFT then relaxed. One cell's values scatter about the glass's. Springs kept the hot anions from pairing. So fast a quench leaves more disorder than a real glass has, and the composition may really crystallise or unmix. VASP then calculated the cells in r²SCAN+rVV10 at one k-point, without spin. A cell counts as relaxed if no force is over 0.15 eV/Å. A learned potential proposes how the ions follow a strain or a field, and directions in which it slides are pinned. That can leave one cell's modulus a fifth too high. The moduli are Voigt's averages, an upper bound. Neighbours are counted within 1.32 times the cation's usual distance to its three nearest anions, and their means are over the cations. The mean bond length averages each kind of bond's median. The formation energy is from the elements' crystals and molecules, whose runs had their own cutoff and k-meshes, with no correction. The electrons' responses are plain r²SCAN's. The spectrum is of independent electrons on a finer mesh, with the empty bands raised by HSE06's shift. Tauc's line is fitted where α is 30,000 to 200,000 per cm, and no gap is given where it ends well below the cells' lowest transitions. The index is at 633 nm, from ε∞ in a finite field, with that spectrum's dispersion.", "check_against_measurements": {"summary": "Against measurements on dense films and bulk glasses of oxides and oxynitrides, this method's mean error, and its root-mean-square error in a change, were: density 1% low and 5% (45 cases); Young's modulus 18% low and 21% (29 cases); index 1% high and 3% (34 cases); dielectric constant κ 3% low and 37% (76 cases); Tauc gap 13% low and 23% (31 cases, and 1 with no value). Over amorphous materials of all sorts, they were 1% high and 2% for 50 bond lengths, and 1% high and 13% for 53 coordination numbers. No formation energy or thermal conductivity was compared.", "properties": {"density": {"bar": "met", "least_change_taken_as_resolved": "12%"}, "Young's modulus": {"bar": "missed, with an error in a change of 21% (23% among films), against a bar of 11% and 64% for predicting no change", "least_change_taken_as_resolved": "26%"}, "refractive index": {"bar": "missed, with an error in a change of 4.1% among films, against a bar of 3.5% and 19% for predicting no change", "least_change_taken_as_resolved": "7%"}, "dielectric constant κ": {"bar": "missed, with an error in a change of 37% (45% among films), against a bar of 15% and 90% for predicting no change", "least_change_taken_as_resolved": "57%"}, "Tauc gap": {"bar": "missed, with an error in a change of 23%, against a bar of 9% and 39% for predicting no change", "least_change_taken_as_resolved": "26%"}, "mean bond length": {"bar": "missed, with an error in a change of 2.7% among films, against a bar of 2% and 22% for predicting no change", "least_change_taken_as_resolved": "4%"}, "mean coordination number": {"bar": "missed, with an error in a change of 13% (15% among films), against a bar of 10% and 69% for predicting no change", "least_change_taken_as_resolved": "17%"}}}, "atoms_in_the_cell": {"O": 69, "Sr": 9, "Ta": 24}, "density_g_per_cm3": 6.711, "mean_coordination": 5.97, "mean_bond_length_angstrom": 2.176, "formation_energy_ev_per_atom": -3.137, "static_dielectric_constant": 17.314, "refractive_index": 1.951, "tauc_gap_ev": 4.944, "electronic_dielectric_constant": 3.672, "hse06_gap_between_levels_at_gamma_ev": 4.855, "failures": ["It gave no elastic constants. They came out unstable, which this method's noise can cause."], "structure_from_the_learned_potential": {"cubic_cell_side_angstrom": 11.603, "positions_angstrom": {"O": [[7.413, 0.913, 4.283], [9.907, 1.692, 3.344], [5.338, 3.104, 8.536], [4.836, 6.631, 2.994], [10.185, 0.93, 11.132], [2.936, 3.259, 10.312], [6.373, 0.994, 10.03], [11.113, 11.042, 9.008], [3.869, 5.986, 8.182], [0.957, 8.996, 3.247], [6.556, 4.859, 1.431], [3.35, 11.313, 2.331], [1.538, 6.064, 6.481], [1.077, 0.395, 3.715], [1.865, 4.033, 4.653], [10.652, 3.844, 9.197], [4.282, 5.708, 5.654], [5.852, 3.571, 10.876], [3.355, 8.318, 1.402], [8.272, 3.911, 3.27], [3.074, 7.813, 4.914], [11.247, 10.07, 0.022], [9.382, 5.027, 1.028], [5.905, 9.368, 1.085], [1.092, 3.087, 2.182], [0.517, 7.614, 0.762], [9.646, 11.314, 6.532], [8.018, 10.678, 11.569], [8.213, 5.347, 9.908], [8.398, 10.197, 2.804], [3.311, 3.226, 6.91], [7.701, 9.652, 7.801], [6.081, 2.554, 2.583], [0.087, 4.083, 11.462], [3.663, 0.955, 8.896], [1.71, 11.107, 7.265], [9.298, 6.45, 6.715], [5.995, 3.673, 5.796], [1.05, 2.125, 6.906], [6.419, 5.281, 8.019], [1.828, 10.654, 10.049], [5.42, 9.942, 9.508], [7.235, 7.37, 1.932], [3.43, 0.658, 5.684], [5.958, 0.085, 7.07], [11.17, 4.066, 6.165], [10.517, 6.356, 10.482], [3.799, 4.446, 1.512], [9.243, 8.912, 5.145], [4.943, 8.008, 6.671], [1.325, 4.547, 8.48], [6.91, 7.094, 5.002], [2.375, 8.563, 7.712], [5.262, 6.887, 11.327], [9.564, 8.831, 9.609], [9.342, 8.265, 0.786], [1.386, 0.743, 0.639], [9.39, 6.232, 3.599], [4.477, 1.728, 0.32], [5.253, 9.307, 4.146], [8.484, 2.926, 10.631], [0.726, 1.677, 9.644], [8.557, 0.074, 9.101], [7.922, 1.358, 1.185], [8.097, 2.97, 7.988], [11.134, 9.104, 7.402], [0.598, 8.282, 9.709], [1.67, 5.933, 2.755], [3.377, 2.408, 3.111]], "Sr": [[5.225, 1.797, 4.74], [7.196, 10.336, 5.315], [3.966, 10.614, 11.578], [5.984, 7.518, 8.946], [11.191, 6.501, 8.063], [10.531, 10.816, 4.069], [10.795, 3.949, 3.74], [10.238, 1.952, 7.62], [2.78, 10.186, 4.566]], "Ta": [[7.145, 3.893, 9.163], [5.004, 7.577, 4.692], [0.298, 0.031, 10.849], [1.026, 3.463, 9.985], [2.407, 4.131, 2.847], [9.596, 10.183, 8.011], [5.229, 7.585, 1.361], [8.762, 7.159, 5.163], [1.068, 9.694, 8.499], [1.666, 7.74, 2.141], [4.929, 4.461, 6.982], [2.637, 1.143, 7.221], [3.174, 7.073, 6.845], [1.367, 4.105, 6.517], [7.892, 9.368, 1.298], [8.11, 5.556, 2.209], [5.299, 3.389, 1.15], [10.69, 8.253, 10.994], [6.576, 11.095, 8.655], [8.12, 1.966, 2.975], [4.51, 2.227, 10.036], [8.328, 0.968, 10.963], [2.129, 1.059, 2.404], [9.813, 4.598, 10.698]]}}, "structure_relaxed_by_dft": {"cubic_cell_side_angstrom": 11.555, "positions_angstrom": {"O": [[7.447, 0.902, 4.342], [9.934, 1.711, 3.358], [5.283, 3.126, 8.561], [4.769, 6.546, 2.987], [10.155, 0.97, 11.04], [2.883, 3.311, 10.283], [6.373, 1.021, 9.992], [11.072, 10.977, 8.969], [3.827, 5.96, 8.134], [0.93, 9.051, 3.264], [6.451, 4.787, 1.524], [3.422, 11.313, 2.341], [1.497, 6.071, 6.422], [1.168, 0.504, 3.687], [2.027, 3.986, 4.633], [10.577, 3.762, 9.168], [4.248, 5.683, 5.627], [5.772, 3.505, 10.947], [3.312, 8.269, 1.415], [8.244, 3.882, 3.328], [3.044, 7.795, 4.855], [11.148, 10.031, 0.008], [9.295, 4.949, 1.057], [5.857, 9.283, 1.064], [1.178, 3.107, 2.162], [0.487, 7.629, 0.812], [9.623, 11.272, 6.481], [7.97, 10.624, 11.515], [8.177, 5.335, 9.875], [8.362, 10.127, 2.812], [3.302, 3.204, 6.919], [7.646, 9.622, 7.752], [6.133, 2.469, 2.593], [0.039, 4.001, 11.441], [3.642, 0.95, 8.865], [1.688, 11.067, 7.214], [9.22, 6.344, 6.703], [6.01, 3.694, 5.8], [1.02, 2.132, 6.845], [6.38, 5.256, 8.047], [1.826, 10.583, 10.024], [5.397, 9.929, 9.461], [7.166, 7.321, 1.947], [3.415, 0.69, 5.643], [5.941, 0.125, 6.995], [11.141, 4.06, 6.016], [10.489, 6.298, 10.474], [3.76, 4.584, 1.407], [9.229, 8.852, 5.179], [4.937, 7.977, 6.62], [1.282, 4.521, 8.404], [6.893, 7.02, 4.94], [2.432, 8.558, 7.705], [5.238, 6.842, 11.232], [9.522, 8.761, 9.531], [9.248, 8.175, 0.746], [1.375, 0.713, 0.658], [9.376, 6.212, 3.567], [4.361, 1.66, 0.337], [5.249, 9.247, 4.071], [8.403, 2.941, 10.653], [0.813, 1.631, 9.571], [8.52, 0.051, 9.059], [7.994, 1.313, 1.211], [7.988, 2.919, 8.008], [11.107, 9.045, 7.361], [0.598, 8.219, 9.67], [1.538, 5.929, 2.799], [3.58, 2.528, 2.877]], "Sr": [[5.256, 1.797, 4.778], [7.183, 10.264, 5.272], [3.955, 10.551, 11.527], [6.014, 7.515, 8.9], [11.115, 6.469, 8.043], [10.55, 10.777, 4.047], [10.796, 3.995, 3.588], [10.108, 2.02, 7.39], [2.822, 10.193, 4.525]], "Ta": [[7.084, 3.844, 9.227], [4.992, 7.526, 4.661], [0.282, 0.034, 10.789], [0.959, 3.436, 9.917], [2.46, 4.225, 2.805], [9.562, 10.128, 7.962], [5.18, 7.491, 1.339], [8.745, 7.095, 5.147], [1.082, 9.652, 8.459], [1.63, 7.749, 2.198], [4.915, 4.461, 6.991], [2.613, 1.159, 7.19], [3.139, 7.054, 6.791], [1.379, 4.094, 6.449], [7.833, 9.298, 1.303], [8.02, 5.498, 2.243], [5.162, 3.298, 1.259], [10.646, 8.202, 10.948], [6.544, 11.086, 8.597], [8.127, 1.943, 3.003], [4.41, 2.246, 10.03], [8.277, 0.939, 10.923], [2.205, 1.125, 2.344], [9.745, 4.547, 10.697]]}}, "run_times": ["melt and quench on the learned potential PET-MAD-S 1.6 (with VASP's single points, to correct its pressure), 6 runs (102 to 104 atoms): 4,953 to 8,450 s each on 4 vCPUs (AMD EPYC).", "r²SCAN+rVV10 relaxation in VASP, 6 runs (102 to 104 atoms): 557 to 1,632 s each on 16 vCPUs (AMD EPYC, Intel Xeon).", "r²SCAN response to a field in VASP, 4 runs (102 to 104 atoms): 935 to 3,494 s each on 16 vCPUs (AMD EPYC, Intel Xeon).", "r²SCAN response to a field in VASP (again, by damped steps, as the Born charges had missed their sum rule) (102 atoms): 3,968 s on 16 vCPUs (AMD EPYC).", "r²SCAN+rVV10 force constants in VASP, 4 runs (102 to 104 atoms): 395 to 772 s each on 16 vCPUs (AMD EPYC, Intel Xeon).", "r²SCAN+rVV10 elastic constants in VASP, 5 runs (102 to 104 atoms): 896 to 1,693 s each on 16 vCPUs (AMD EPYC, Intel Xeon).", "HSE06 levels in VASP, 4 runs (102 to 104 atoms): 137 to 237 s each on 16 vCPUs (AMD EPYC, Intel Xeon).", "r²SCAN optical spectrum in VASP, 4 runs (102 to 104 atoms): 671 to 1,007 s each on 16 vCPUs (AMD EPYC, Intel Xeon).", "r²SCAN+rVV10 elastic constants in VASP, with no result: 1,144 s on 16 vCPUs (AMD EPYC)."]}